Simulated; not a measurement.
{"formula": "Sn", "space_group": "Fd-3m", "property": "the elastic constants, and the bulk, shear and Young's moduli", "method": {"name": "small strains, starting from the crystal as relaxed in PBEsol", "program": "our DFT code", "run_in": "PBEsol", "as_run": ["Our DFT code strained the relaxed crystal, in PBEsol."], "in_general": "The cell is strained slightly along each independent direction, its atoms are relaxed, and the elastic constants are read from the stresses, in the ground state's own method and magnetic order. The moduli are Hill's means for a dense polycrystal at 0 K. They say how a perfect crystal gives at first, and nothing of when it yields or breaks. Our DFT code, VASP or ABINIT gives the forces and stresses, and our own scripts fit the constants to them. Outside our DFT code they also relax the atoms, and they correct VASP's stress for its cutoff."}, "notes": ["Our DFT code strained the relaxed crystal, in PBEsol."], "structure": {"origin_choice": 2, "cell": {"a": 6.539}, "sites": [["Sn", "8a", 0.125, 0.125, 0.125]], "relaxed_in": "PBEsol", "starting_structure": "a measured one from the Crystallography Open Database"}, "values": {"bulk_modulus_in_GPa": 42, "shear_modulus_in_GPa": 22, "Young's_modulus_in_GPa": 57}, "notes_on_the_results": {"notes": ["Elastic constants in GPa (atoms relaxed under strains of about 2%): C₁₁ = 62.4, C₁₂ = 31.3, C₄₄ = 28.3.", "A polycrystal, by Hill's mean: bulk modulus 41.7 GPa, shear modulus 22.3 GPa, Young's modulus 56.7 GPa, Poisson's ratio 0.27."]}, "run_times": {"this_calculation": ["Our DFT code, PBEsol relaxation in a fixed cell for the elastic constants, 2 runs (2 atoms, 18×18×18 k-mesh): 12 s (3 steps) and 34 s (4 steps) on 16 vCPUs (Intel Xeon)."]}}